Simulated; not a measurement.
{"formula": "Cr3Ni5", "space_group": "Cmmm", "property": "Bader charges", "method": {"name": "r²SCAN, with Bader's analysis of the density", "program": "our DFT code", "known_error": "In our tests on over 100 crystals, our DFT code's and VASP's mean charges of an element differed by 0.01 e in the median, and by about 0.3 e at most, in perchlorates, where our DFT code's match a calculation with all the electrons."}, "notes": ["Sites are numbered by element in the order of the structure's list, and are given only where an element's atoms differ by 0.05 e or more.", "A Bader charge is not an oxidation state: in a salt it's usually smaller, and in an alloy it also counts how the atoms share the space.", "Our own script averages the atoms' charges, and gives any maximum of the density on a bond between two like atoms of a non-metal or metalloid to those atoms.", "Electrons between the atoms, as in an electride, count as an atom's unless the density has a maximum there.", "The remaining notes are on the crystal's structure and ground state.", "r²SCAN puts the magnetic metals Cr, Fe and Co too low in energy beside many of their compounds, so one that has been made can seem unstable, most of all where that element is among its competing phases.", "r²SCAN can give a metal moments that are too large, or that the real one lacks, and can choose the wrong order.", "r²SCAN's large moments on Cr made several metals' volumes over 5% too large in our tests."], "structure": {"cell": {"a": 7.112, "b": 7.225, "c": 3.537}, "sites": [["Cr", "2a", 0, 0, 0], ["Cr", "4h", 0.252, 0, 0.5], ["Ni", "2b", 0.5, 0, 0], ["Ni", "4e", 0.25, 0.25, 0], ["Ni", "4j", 0, 0.2538, 0.5]], "relaxed_in": "r²SCAN", "starting_structure": "a calculated one from the Alexandria database"}, "values": {"mean_charges_e": {"Cr": 0.66, "Ni": -0.4}, "charges_of_unlike_sites_e": {"Cr1": 0.58, "Cr2": 0.7, "Ni1": -0.25, "Ni2": -0.43, "Ni3": -0.43}, "mean_basin_volumes_Å3": {"Cr": 10.3, "Ni": 12.0}}, "ground_state": {"method": "r²SCAN", "program": "our DFT code", "energy_above_hull_meV_per_atom": 34, "magnetic_order": "ferrimagnetic"}, "run_times": {"this_property": ["Our DFT code, r²SCAN single point with Bader charges (8 atoms, 1,008 k-points, spin-polarised): 46 s on 16 vCPUs (AMD EPYC)."]}}